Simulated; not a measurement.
{"material": "amorphous Sn₅₆Si₃₀Al₁₄ oxide", "nominal_atomic_percent": {"Al": 4.78, "O": 65.87, "Si": 10.24, "Sn": 19.11}, "how_its_cells_were_made": "The learned potential PET-MAD-S 1.6 cooled 6 melts of about 99 atoms (starting temperature 3600 to 4200 K) at 79 to 93 K/ps, with its pressure corrected to DFT's, to 45% of their starting temperature, and then to 300 K in a few ps. VASP, in r²SCAN+rVV10 without spin, then relaxed each glass's atoms and volume at 0 K. Springs kept the hot anions from pairing. So fast a quench leaves more disorder than a real glass has, and the composition may really crystallise or unmix.", "cell": "Number 4 of 6. One cell's values scatter about the glass's.", "atoms_in_the_cell": {"Al": 4, "O": 64, "Si": 10, "Sn": 19}, "structure": {"method": "A learned potential's quench, last relaxed in r²SCAN+rVV10 by our DFT code.", "cubic_cell_side_angstrom": 10.881, "positions_angstrom": {"Al": [[4.3, 4.16, 9.89], [4.97, 8.78, 8.46], [10.52, 7.49, 3.99], [2.93, 9.43, 3.2]], "O": [[10.32, 8.51, 7.31], [4.94, 7.88, 1.05], [3.17, 10.09, 4.8], [8.94, 3.06, 10.05], [6.38, 8.15, 9.23], [1.93, 9.27, 7.11], [0.13, 6.17, 8.45], [5.84, 3.32, 10.63], [8.37, 1.38, 5.38], [7.56, 10.12, 7.46], [6.91, 9.1, 4.6], [0.51, 2.61, 0.73], [4.91, 8.39, 6.79], [9.69, 8.23, 0.93], [7.26, 1.76, 1.46], [2.62, 9.81, 0.09], [10.51, 1.46, 3.27], [4.74, 5.19, 6.02], [1.88, 4.35, 2.12], [0.63, 8.58, 9.64], [4.2, 10.4, 8.66], [0.47, 2.69, 6.22], [3.84, 2.66, 8.92], [2.57, 4.23, 7.17], [7.25, 9.35, 1.92], [1.39, 9.86, 2.48], [8.43, 4.87, 8.32], [9.76, 6.06, 4.61], [6.84, 4.43, 1.92], [2.64, 4.09, 10.53], [2.71, 1.33, 0.97], [5.86, 4.95, 8.77], [5.9, 0.55, 3.87], [4.3, 5.42, 2.58], [1.39, 0.77, 8.87], [5.12, 0.25, 0.2], [0.19, 5.12, 0.19], [10.85, 10.65, 5.91], [4.49, 5.8, 10.72], [7.04, 4.3, 5.05], [8.94, 7.54, 9.21], [4.74, 2.96, 4.8], [3.3, 7.8, 3.74], [0.03, 0.04, 0.51], [9.42, 0.75, 8.59], [2.64, 1.79, 3.64], [7.39, 6.57, 0.2], [3.61, 8.01, 9.4], [0.67, 7.18, 2.6], [7.13, 6.98, 3.21], [6.05, 2.96, 7.1], [2.4, 7.27, 0.82], [4.88, 2.58, 2.04], [0.43, 3.12, 8.95], [2.6, 4.92, 4.46], [7.86, 10.27, 10.21], [6.8, 1.34, 8.85], [2.55, 6.65, 6.43], [4.08, 10.3, 2.24], [3.21, 1.38, 6.67], [5.42, 0.38, 6.3], [7.39, 6.95, 6.58], [0.82, 8.29, 5.05], [9.25, 8.63, 3.64]], "Si": [[7.7, 8.55, 3.31], [3.84, 7.3, 10.87], [10.48, 7.66, 8.66], [7.96, 0.1, 8.76], [3.08, 5.21, 6.04], [6.27, 3.04, 1.34], [0.46, 9.22, 6.3], [3.62, 0.04, 0.77], [1.35, 4.05, 0.56], [5.68, 3.88, 5.8]], "Sn": [[2.43, 6.27, 2.73], [0.67, 8.72, 0.92], [3.55, 3.54, 3.15], [8.0, 8.44, 10.84], [7.17, 3.36, 9.01], [7.17, 6.5, 8.46], [10.59, 1.49, 10.0], [1.04, 1.05, 2.03], [10.31, 1.48, 5.19], [10.14, 4.66, 9.4], [7.88, 6.03, 4.95], [2.23, 9.84, 9.01], [3.28, 8.31, 5.79], [7.17, 10.75, 5.59], [4.09, 0.99, 4.86], [6.15, 0.2, 1.94], [4.87, 1.32, 7.96], [5.95, 6.15, 1.52], [1.86, 2.49, 7.66]]}}, "density": {"method": "The volume that VASP's r²SCAN+rVV10 gave after the learned potential's quench.", "known_error": "It was 4% from the measured density (root mean square) in 45 oxide glasses and dense films.", "g_per_cm3": 4.73}, "thermal_conductivity": {"method": "Calculated by the harmonic theory of Allen and Feldman, in r²SCAN+rVV10 without spin, by our plane-wave PAW DFT code. That relaxed the cell's atoms again at its volume, to 0.003 eV/Å, and found its force constants by perturbation theory, at 500 eV and Γ. They were interpolated to 4×4×4 wavevectors, with the long-ranged forces of the Born charges. A mode's diffusivity sums its couplings to the others by the heat flux, and we gave that sum's delta function a Gaussian's standard deviation of 1.3 meV, which is four spacings of the lower half of the modes. The modes have Bose–Einstein statistics, and the structure is frozen at every temperature. Anharmonicity, the long free paths of sound waves, any electrons' heat and a film's interfaces are left out.", "known_error": "It usually reads low, and it failed its check on films. For about 55 bulk oxide glasses at room temperature, it gave a median 0.8 of the measured value, and 0.65 to 1.1 for eight in ten. About a quarter of those were measured as diffusivities, which we multiplied by our own heat capacities. For 19 oxide and nitride films the median was 0.8 too, but that range was 0.5 to 1.6, and it predicted the changes between one laboratory's films no better than assuming none. In–Zn and In–Ga–Zn oxides read 0.45 to 0.75, and no oxide of Hf or Zr could be checked. Other temperatures are nearly unchecked, and the cold values can be much lower still, as Si₃N₄'s was at 100 K.", "at_300_k_w_per_m_k": 0.592, "along_x_y_and_z_at_300_k_w_per_m_k": [0.521, 0.642, 0.612], "by_temperature_w_per_m_k": {"100 K": 0.331, "150 K": 0.435, "200 K": 0.505, "250 K": 0.555, "300 K": 0.592, "400 K": 0.639, "500 K": 0.668, "600 K": 0.685}}, "dielectric_response": {"method": "Perturbation theory in r²SCAN+rVV10 by our DFT code, on a shifted 2×2×2 mesh, with the ions' part from the harmonic modes at Γ. One soft mode can dominate that part in a cell.", "known_error": "These weren't themselves checked against measurements. In 356 oxide cells both constants were a median 2% above those of a method in VASP, whose static constant erred by about 25% against measured oxides. That one was 1.6 to 1.8 times too high for five of nine films with much La or Zr, and only 0.4 to 0.6 of the four highest measured constants, those of Nb₂O₅, SrTa₂O₆, LaLuO₃ and a bismuth borate.", "electronic_dielectric_constant": 3.28, "static_dielectric_constant": 10.2, "mean_born_charges_e": {"Al": 2.83, "O": -1.85, "Si": 3.24, "Sn": 3.95}}, "run_times": ["r²SCAN+rVV10 relaxation, perturbation theory with a field and Allen–Feldman sums in our DFT code (97 atoms): 513 s on 16 vCPUs (AMD EPYC)."]}